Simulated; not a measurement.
{"formula": "Ca4Nb2O9", "space_group": "P2_1/c", "property": "point defect", "of": {"defect": "interstitial H"}, "method": {"name": "r²SCAN supercell at one k-point, searched from several starting structures in PBEsol, corrected for its size, and set against HSE06's band edges", "program": "VASP 6.6.1, with our DFT code for the band edges and the permittivity, and pydefect 0.10.1 for the correction", "known_error": "Hydrogen's levels were 0.07 eV from measured ones on average in eight semiconductors, though in wide gaps it came out deep where a shallow state is also seen; formation energies were 0.5 eV off for Schottky and Frenkel pairs, nearly all in halides, and a like calculation of neutral oxygen vacancies was 0.8 eV off."}, "notes": ["Charges from +1 to −1 were calculated, in a supercell of 120 atoms whose images lie 11.0 Å apart. There, at one mean-value k-point, away from Γ, VASP relaxed eleven defect structures with PBEsol, and then, with r²SCAN, the best at each charge that the defect held. A relaxation stops, often at its first step in the second functional, once it is predicted to gain under 4 meV more in the first or 8 meV in the second, and that gain is counted. One that runs out of steps may have up to 50 meV left. The size correction (after Kumagai and Oba) uses a static permittivity of 21 to 51 by axis.", "Only its likeliest places were calculated, so a lower one may have been missed. Only the nearest neighbours are listed, so longer bonds may be left out. In such a compound of Nb, HSE06's gap may be too wide as well as too narrow, and the levels' depths err with it. The edges' error also passes into the formation energies of charged states, and of those with a shallow or localised carrier.", "The remaining notes are on the crystal's structure and ground state.", "In a wide-gap oxide of Ti, V, Nb, Ta, Mo or W, the gap in r²SCAN is typically 0 to 15% below the measured edge of absorption, by our tests."], "caution": "Some of these results are doubtful; see the notes after them.", "structure": {"cell": {"a": 9.82, "b": 5.522, "c": 17.049, "beta": 123.98}, "sites": [["Ca", "2a", 0, 0, 0], ["Ca", "2d", 0.5, 0, 0.5], ["Ca", "4e", 0.0449, 0.0204, 0.3917], ["Ca", "4e", 0.2865, 0.5022, 0.7705], ["Ca", "4e", 0.3776, 0.0165, 0.0738], ["Nb", "4e", 0.1768, 0.5103, 0.3371], ["Nb", "4e", 0.3301, 0.5082, 0.1621], ["O", "4e", 0.0474, 0.7005, 0.7502], ["O", "4e", 0.1244, 0.616, 0.4246], ["O", "4e", 0.1714, 0.1699, 0.5515], ["O", "4e", 0.1995, 0.7019, 0.6291], ["O", "4e", 0.2232, 0.0926, 0.7342], ["O", "4e", 0.2636, 0.2096, 0.4026], ["O", "4e", 0.3798, 0.6778, 0.3989], ["O", "4e", 0.4435, 0.6183, 0.1066], ["O", "4e", 0.479, 0.2133, 0.2175]], "relaxed_in": "r²SCAN", "starting_structure": "a calculated one from the Materials Project"}, "values": {"host_band_gap_eV": 4.95, "stable_charges": [1, -1], "further_charges_may_be_stable": true, "transition_levels": [{"charges": "+1/-1", "above_valence_band_eV": 4.17, "below_conduction_band_eV": 0.78}], "formation_energy_with_fermi_level_at_valence_band_top_eV": {"+1": -2.11, "-1": 6.23}, "formation_energy_with_fermi_level_in_mid_gap_eV": 0.37, "growth_for_these_energies": {"favours_the_defect": "most", "chemical_potentials_from_elements_at_0_K_eV": {"H": -0.71}, "in_equilibrium_with": ["H₂ gas at 1000 K and 1 bar"]}}, "ground_state": {"method": "r²SCAN", "program": "our DFT code", "energy_above_hull_meV_per_atom": 0, "magnetic_order": "none"}, "notes_on_the_results": {"notes": ["Aligned by the mean electrostatic potential, HSE06's valence-band top lies 0.73 eV below r²SCAN's, and its conduction-band bottom 0.36 eV above r²SCAN's, whose gap is 3.86 eV with the supercell's settings. Unless it is said below, a deep level stays put while those edges move, so its depth changes by that edge's shift.", "The level (+1/−1) takes more than one electron at once, but there the charge 0 lies 0.07 eV higher with its electron self-trapped (and its self-interaction taken out), so near that a negative U isn't shown.", "At a charge of +1, it has 1 O at 0.99 Å. At a charge of −1, it has 1 Nb at 1.83 Å, 1 Ca at 2.11 Å and 2 O at 2.11 to 2.17 Å.", "The following capture's numbers are only for information, and aren't settled, since one of its two states is never stable. At a charge of 0 the defect can capture a hole from the valence-band top, which frees 4.24 eV. The atoms then move, by 2.1 amu^½ Å in mass-weighted distance, and give 0.99 eV to phonons, so the emission peaks at 3.25 eV. Of that relaxation, 0.31 eV is the correction for the cell's size, mostly for the ions' polarisation beyond it. The motion and its forces are only those within the cell. By the forces that set off that motion, the phonons' mean energy is 77 meV, and so the Huang–Rhys factor is 13. That makes the band 0.65 eV wide at half its height in the cold, and 0.69 eV at 300 K. The two states' parabolas cross 2.7 eV up, which is the classical barrier to capture without light. Any error in HSE06's gap passes into these energies. This capture is at the level (+1/0), 4.24 eV above the valence-band top and 0.71 eV below the conduction-band bottom. That isn't among the levels above, since the state at a charge of 0 misses being stable by 0.07 eV where it comes nearest. In that state the electron traps itself. 74% of its orbital is on one Nb, with 7% on one O nearby. The Nb's 6 bonds to O, of 1.93 to 2.24 Å, change by between −0.03 and +0.15 Å.", "With the Fermi level at the valence-band top, the formation energy is 2.13 eV at a charge of 0. By these runs that charge is never stable.", "H₂ is taken as no richer than at 1000 K and 1 bar, and all else is at 0 K. Steam and hydrogen's other gaseous compounds are counted only as solids at 0 K, so in a crystal that hydrogen reduces easily the true formation energy is higher. With the Fermi level less than 2.11 eV above the valence-band top its energy is below zero, so it would form until it had pushed the Fermi level back."]}, "run_times": {"this_property": ["Our DFT code, r²SCAN single point (60 atoms, 16 k-points): 16 s on 16 vCPUs (AMD EPYC).", "Our DFT code, HSE06 single point with band energies (60 atoms, 8 k-points, bands at 4 k-points): 5.8 min on 32 vCPUs (AMD EPYC).", "Our DFT code, r²SCAN single point with band energies (60 atoms, 30 k-points, bands at 4 k-points): 19 s on 16 vCPUs (AMD EPYC).", "Our DFT code, r²SCAN DFPT Γ-point phonons, permittivity and Born charges with their ground state (60 atoms, 16 k-points, further k-points of its own for the field's response): 6.7 min on 16 vCPUs (AMD EPYC).", "pydefect, finite-size charge corrections, 18 runs: 2 to 5 s each on 4 vCPUs (AMD EPYC), summing to 62 s.", "Its runs, timed or not, include those on the perfect crystal, and any on an element, but not those behind its hull of competing phases."]}}